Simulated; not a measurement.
{"formula": "Sc5GeTe5", "space_group": "C2/m", "property": "plasma frequency and Fermi velocity", "method": {"name": "r²SCAN+rVV10", "program": "The DFT code and BoltzTraP2 26.3.1", "known_error": "In our tests on 28 metals, its plasma frequencies missed the measured ones by 13% in the median and were mostly too high, most of all in the magnets Fe and FeSn, at 1.7 and 2.6 times the measured."}, "notes": ["BoltzTraP2 interpolated the bands from 1513 irreducible k-points. The sums over the Fermi surface are at 300 K, without spin–orbit coupling. The plasma frequency is Drude's, unscreened. All electrons are taken to have one mean free path λ, which isn't calculated. Correlations that make electrons heavier are left out."], "structure": {"cell": {"a": 12.93, "b": 5.786, "c": 8.139, "beta": 108.67}, "sites": [["Sc", "2a", 0, 0, 0], ["Sc", "4i", 0.344, 0, 0.1586], ["Sc", "4i", 0.3452, 0, 0.6847], ["Ge", "2b", 0, 0.5, 0], ["Te", "2d", 0, 0.5, 0.5], ["Te", "4i", 0.1649, 0, 0.827], ["Te", "4i", 0.1718, 0, 0.3352]], "relaxed_in": "r²SCAN+rVV10", "starting_structure": "a calculated one from the Alexandria database"}, "values": {"plasma_frequency_eV": 2.51, "rms_fermi_velocity_1e5_m_per_s": 4.85, "resistivity_times_mean_free_path_1e-16_ohm_m2": 38.8, "lowest_plasma_frequency_eV": 2.34, "highest_plasma_frequency_eV": 2.81, "resistivity_times_mean_free_path_along_best_axis_1e-16_ohm_m2": 32.1, "resistivity_times_mean_free_path_along_worst_axis_1e-16_ohm_m2": 44.5}, "ground_state": {"method": "r²SCAN+rVV10", "program": "dft", "energy_above_hull_meV_per_atom": 17, "magnetic_order": "none"}, "notes_on_the_results": {"notes": ["The plasma frequency is 2.81 eV along b, 2.35 at 18° from the normal to the ab plane and 2.34 at 18° from a, with a root mean square of 2.51.", "The resistivity times λ is 32.1 × 10⁻¹⁶ Ω m² along b, 42.0 at 22° from the normal to the bc plane and 44.5 at 22° from c, with a harmonic mean of 38.8."]}, "run_times": {"this_property": ["r²SCAN+rVV10 single point with band energies, 7 runs (11 atoms, 200 k-points): from 11 s (bands at 72 k-points) to 67 s (bands at 1,513 k-points) on 16 vCPUs (AMD EPYC), summing to 3.3 min.", "BoltzTraP2, band interpolation and Boltzmann transport, 4 runs (11 atoms, 6 bands): from 3 s (72 irreducible k-points) to 8 s (1,513 irreducible k-points) on 4 vCPUs (Intel Xeon), summing to 18 s.", "Together these used 53 vCPU-minutes."]}}